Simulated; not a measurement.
{"formula": "SnNb2O6", "space_group": "C2/c", "property": "point defect", "of": {"defect": "W on Nb's site"}, "method": {"name": "HSE06 supercell at one k-point, with the atoms held where r²SCAN left them after a search in PBEsol, and corrected for its size", "program": "VASP 6.6.1, with our DFT code for the band gap and the permittivities, and pydefect 0.10.1 for the correction", "known_error": "Twenty donors' levels were 0.13 eV from measured ones on average, but the eight deeper than 0.1 eV were 0.3 off and the worst 1.2."}, "notes": ["Charges from +1 to −3 were calculated, in a supercell of 72 atoms whose images lie 10.4 Å apart. There, at one mean-value k-point, away from Γ, VASP relaxed 19 defect structures with PBEsol, and then, with r²SCAN, the best at each charge that the defect held. A relaxation stops, often at its first step in the second functional, once it is predicted to gain under 4 meV more in the first or 8 meV in the second, and that gain is counted. One that runs out of steps may have up to 50 meV left. The size correction (after Kumagai and Oba) uses a static permittivity of 20 to over 200 by axis.", "VASP then ran HSE06 on four of the defect's structures and on the perfect cell, with the atoms held. Those are the states that were stable in r²SCAN or might become so, and the hybrid hasn't tested any other charge. The valence-band top is the perfect cell's highest level, moved by r²SCAN's step from its k-point to the true top, and the gap of 2.5 eV is HSE06's by our DFT code. These values leave out spin–orbit coupling, which hardly changes the ground state's gap.", "Where W has a partly filled d or f shell, its levels are less sure, since its structures and spins are r²SCAN's, and a hybrid too can misplace such a shell.", "Only the nearest neighbours are listed, so longer bonds may be left out.", "In such a compound of Nb, HSE06's gap may be too wide as well as too narrow, and the levels' depths err with it.", "The remaining notes are on the crystal's structure and ground state.", "The gap in r²SCAN is typically 20 to 30% too narrow, by our tests."], "caution": "Some of these results are doubtful; see the notes after them.", "structure": {"cell": {"a": 17.168, "b": 4.892, "c": 5.586, "beta": 91.4}, "sites": [["Sn", "4e", 0, 0.2273, 0.25], ["Nb", "8f", 0.1699, 0.2407, 0.6749], ["O", "8f", 0.0729, 0.0804, 0.5931], ["O", "8f", 0.1435, 0.4605, 0.9267], ["O", "8f", 0.2192, 0.0607, 0.3508]], "relaxed_in": "r²SCAN", "starting_structure": "a measured one from the Crystallography Open Database"}, "values": {"host_band_gap_eV": 2.5, "stable_charges": [1, 0], "further_charges_may_be_stable": true, "transition_levels": [{"charges": "+1/0", "above_valence_band_eV": 1.91, "below_conduction_band_eV": 0.6}]}, "ground_state": {"method": "r²SCAN", "program": "our DFT code", "energy_above_hull_meV_per_atom": 0, "magnetic_order": "none"}, "notes_on_the_results": {"notes": ["A carrier is widely spread in the hybrid. In so small a cell its exchange with itself and the size correction then make its level too deep, so that isn't settled.", "A charge of −1 isn't counted, since its last carriers are probably the band's own, which only so small a cell holds near the defect.", "As the Fermi level rises through the gap, the defect's charge seems to go from +1 to 0, then −1. (+1/0) lies 1.91 eV above the valence-band top and 0.60 eV below the conduction-band bottom. (0/−1) isn't settled, and came out 2.28 eV above the valence-band top and 0.23 eV below the conduction-band bottom.", "Counting from the valence-band top, the study from r²SCAN's energies, in the same gap, has (+1/0) at 1.89 eV.", "At a charge of +1, it has 6 O at 1.79 to 2.10 Å, where Nb had 6 O at 1.84 to 2.20 Å. At a charge of 0, with one unpaired electron and 57% of the atoms' spin on one W, it has 6 O at 1.81 to 2.09 Å, where Nb had 6 O at 1.84 to 2.20 Å. At a charge of −1, it has 6 O at 1.82 to 2.08 Å, where Nb had 6 O at 1.84 to 2.20 Å.", "At a charge of 0, HSE06 leaves a force of 0.7 eV/Å, net of any in the perfect cell, on an atom, so that state might gain up to some tenths of an eV by relaxing. At a charge of −1 a carrier has a wide orbital, which in so small a cell gains up to 0.14 eV too much by exchange with itself, so it may be bound that much less."]}, "run_times": {"this_property": ["Our DFT code, r²SCAN single point (18 atoms, 36 k-points): 10 s on 4 vCPUs (Intel Xeon Platinum 8488C).", "Our DFT code, HSE06 single point with band energies (18 atoms, 36 k-points, bands at 3 k-points): 58 s on 16 vCPUs (AMD EPYC).", "Our DFT code, r²SCAN single point with band energies (18 atoms, 100 k-points, bands at 4 k-points): 18 s on 4 vCPUs (AMD EPYC 9R45).", "Our DFT code, r²SCAN DFPT Γ-point phonons, permittivity and Born charges with their ground state (18 atoms, 72 k-points, 72-point k-mesh for the density and further k-points of its own for the field's response): 53 s on 16 vCPUs (Intel Xeon).", "Our DFT code, r²SCAN DFPT Γ-point phonons with their ground state (18 atoms, 270 k-points): 3.0 min on 16 vCPUs (Intel Xeon).", "pydefect, finite-size charge corrections, 31 runs: 2 to 4 s each on 4 vCPUs, summing to 73 s.", "Its runs, timed or not, include those on the perfect crystal, and the semilocal search for the defect's structures."]}}